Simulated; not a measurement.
{"formula": "C11H9F2N5OS", "space_group": "P-1", "property": "spin–orbit splittings at the band edges", "method": {"name": "r²SCAN with spin–orbit coupling", "program": "dft", "known_error": "In our tests on 11 semiconductors with no atom heavier than tellurium, r²SCAN's split-off energies were typically 5% under the measured ones (in Carrier and Wei, arXiv:cond-mat/0403409), while its gaps are usually too narrow, and its spin splittings have had only one test against measurement (Sakano et al., arXiv:1205.3005)."}, "notes": ["The bands, and so the gap, were made self-consistent with spin–orbit coupling, with no atom moved.", "The crystal has an inversion, which with time reversal keeps every level twofold, so no band's spins are split.", "Coordinates of k are in the reciprocal axes of the conventional cell."], "caution": "The crystal's structure or ground state is in some doubt; see the notes after the results.", "structure": {"cell": {"a": 7.837, "b": 8.25, "c": 9.718, "alpha": 103.53, "beta": 98.15, "gamma": 100}, "sites": [["C", "2i", 0.0129, 0.0859, 0.2527], ["C", "2i", 0.0614, 0.0856, 0.7427], ["C", "2i", 0.0777, 0.75, 0.9208], ["C", "2i", 0.1933, 0.642, 0.4966], ["C", "2i", 0.2086, 0.1504, 0.861], ["C", "2i", 0.239, 0.818, 0.5158], ["C", "2i", 0.2945, 0.5637, 0.5786], ["C", "2i", 0.3269, 0.3205, 0.8995], ["C", "2i", 0.3852, 0.9125, 0.6209], ["C", "2i", 0.4391, 0.6643, 0.6803], ["C", "2i", 0.486, 0.8401, 0.7072], ["H", "2i", 0.0839, 0.4839, 0.1154], ["H", "2i", 0.0802, 0.5683, 0.4153], ["H", "2i", 0.1443, 0.3595, 0.2311], ["H", "2i", 0.2027, 0.0284, 0.4378], ["H", "2i", 0.2528, 0.4216, 0.9211], ["H", "2i", 0.2631, 0.4267, 0.5625], ["H", "2i", 0.3919, 0.3368, 0.8101], ["H", "2i", 0.4271, 0.3353, 0.9937], ["H", "2i", 0.4047, 0.0827, 0.2087], ["O", "2i", 0.1401, 0.1905, 0.3357], ["N", "2i", 0.003, 0.8272, 0.3417], ["N", "2i", 0.0566, 0.3774, 0.1516], ["N", "2i", 0.0928, 0.893, 0.8669], ["N", "2i", 0.1489, 0.904, 0.4329], ["N", "2i", 0.2258, 0.0391, 0.9349], ["S", "2i", 0.2203, 0.7442, 0.0638], ["F", "2i", 0.4294, 0.0818, 0.6345], ["F", "2i", 0.4583, 0.4129, 0.2447]], "relaxed_in": "r²SCAN+rVV10", "starting_structure": "a measured one from the Crystallography Open Database"}, "values": {"r²SCAN_gap_without_the_coupling_eV": 1.83, "r²SCAN_gap_with_the_coupling_eV": 1.83, "valence_top_at": "near k = (0.08, −0.5, 0.33)", "conduction_bottom_at": "near k = (0.25, 0.04, −0.46)", "valence_spin_splitting_meV": 0, "valence_spin_splitting_coefficient_α_eV_Å": 0, "conduction_spin_splitting_meV": 0, "conduction_spin_splitting_coefficient_α_eV_Å": 0}, "ground_state": {"method": "r²SCAN+rVV10", "program": "dft", "energy_above_hull_meV_per_atom": 320, "magnetic_order": "none"}, "notes_on_the_results": {"notes": ["Without the coupling, neither edge is a threefold level that lies clear of the other bands, so no split-off energy is given.", "The remaining notes are on the crystal's structure and ground state.", "In our tests on crystals of molecules, so narrow a gap in r²SCAN+rVV10 was typically 25 to 40% narrower than HSE06's, which may itself be too narrow."]}, "run_times": {"this_property": ["r²SCAN single point, 2 runs (58 atoms): 11 s (18 k-points) and 34 s (80 k-points) on 16 vCPUs (Intel Xeon).", "r²SCAN single point with band energies, 3 runs (58 atoms, 18 k-points): from 15 s (bands at 15 k-points) to 31 s (bands at 84 k-points) on 16 vCPUs (Intel Xeon), summing to 74 s.", "r²SCAN+SOC single point with band energies (58 atoms, 18 k-points, with a search for the band edges over many further k-points): 17 s on 16 vCPUs (AMD EPYC).", "Together these used 36 vCPU-minutes."]}}